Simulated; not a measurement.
{"material": "amorphous SiO₂/largely crystalline HfO₂ with an oxide layer of Ag, at 10.9×10¹⁴ cations/cm²", "family": "thinner and thicker dipole layers between amorphous silica and largely crystalline hafnia", "design": {"dopant": "Ag", "codopant": null, "share": 50, "cations": 12}, "added_cations_1e14_per_cm2": {"Ag": 10.88}, "method": "Learned potentials made this structure. NEP89 quenched the two films, and PET-MAD relaxed them, and then, with every mass set to 25 u, melted the middle of the stack at 5000 K, held it at 3200 K for 4.5 ps, cooled it to 1400 K in 9 ps and then to 100 K, and relaxed it. r²SCAN at 500 eV (PAW, Γ point, dipole correction) then relaxed it for up to 12 steps, towards 0.12 eV/Å. Atoms tagged 0 stayed where the potentials put them, and those tagged 2 moved as one body. The undoped stacks' and crystalline oxides' values were calculated beforehand in the DFT code, with the same PAW files. A threshold shift is the vacuum step of a blank, which is the same stack with a layer of HfO₂, less this stack's. The blank's layer has as many cations as this one. What HSE06 adds to the blank is taken from a blank with eight. No cell was tested for whether bonds still join the silica to the hafnia.", "check_against_measurements": "At this dose the method failed its check. With La, Al and Y, mean shifts from the blank were 0.37 V off, where predicting no shift gives 0.29, though the three came out in the measured order. From the stack with no layer, which wasn't the check's zero, they were 0.20 V off. The measured values were interpolated or scaled from other doses, and the other elements and quantities are unchecked at this one. No measured shift was compared for Ag.", "limits": "There is no silicon channel, gate metal or fixed charge, and the layer was put at the interface by hand. The potentials have no explicit long-range electrostatics. PET-MAD's energies favour large dipoles more than r²SCAN's do, so it probably exaggerates differences between layers. The slab's free faces can set its gap. The melt's height is fixed by an assumed volume for each oxide, which the added thickness mostly repeats.", "note": "This is one small glass. Its step scatters from glass to glass by 0.6 to 1.2 V, depending on the layer, so only the mean of many is a prediction. A state's shares are as the DFT code divides it among the atoms, and another division would give other shares.", "zero_of_the_shifts": "The blank only adds HfO₂ to HfO₂, which should shift nothing, yet its vacuum step lies 0.41 ± 0.05 V from that of the stack with no layer, for an unknown cause. So the zero of these shifts is unsure by about that much, and those from the blank were mostly more negative than the measured ones.", "threshold_shift_of_all_cells_V": {"mean": -1.134, "standard_error": 0.082, "cells": 111, "mean_from_the_stack_with_no_layer": -0.73}, "r2SCAN": {"vacuum_step_hafnia_less_silica_eV": 0.654, "slab_gap_eV": 1.896, "highest_filled_state_shares": {"O": 0.43, "Si": 0.01, "Hf": 0.02, "Ag": 0.54}, "lowest_empty_state_shares": {"O": 0.43, "Si": 0.04, "Hf": 0.03, "Ag": 0.5}, "threshold_shift_V": -2.007, "largest_force_left_eV_per_angstrom": 0.146, "dopants": {"Ag": {"effective_coordination_number": 3.47, "oxygen_bond_angstrom": 2.359, "share_of_its_oxygens_on_Si": 0.45, "share_of_its_oxygens_on_Hf": 0.64}}, "Si_O_Si_bridges": 44, "oxygens_on_one_Si": 8, "O_O_bonds": 0}, "structure_from_the_learned_potentials": {"cell_angstrom": [10.5, 10.5, 29.0], "elements": "O O O O Si Si O Si Si Si Si O O Si O O O O Si O O O Si O O O Si Si O Si Si Si Si O O O O Si O O O Si O Si O O O O Si O O O O O O Si Si O Si O O O O O Si O O O O Si O O Hf O O O O O O O O O O O O O O Hf O Hf O Hf O O Hf O O O O O Hf Hf O Hf O O O O O Hf O Hf Hf Hf O Hf O Hf O Hf O O O O O O Hf Hf Hf O Hf O O O Hf Hf Hf O O O O Hf Hf O O O Ag Ag O Ag Ag O Ag Ag O Ag Ag Ag O Ag Ag Ag", "tags": "111001101011111101001001001001000101011101111011100000110100111010100101112111121122211222112212121121212222222112221212121211122212112121121112111111111111111111", "positions_angstrom": [[1.83, 2.523, 9.362], [10.174, 8.089, 14.822], [2.325, 3.953, 13.829], [1.158, 9.436, 7.115], [10.282, 9.322, 7.921], [6.523, 5.438, 12.116], [6.871, 1.108, 11.047], [3.871, 9.848, 6.429], [0.591, 0.472, 13.002], [7.702, 5.45, 6.38], [4.222, 0.047, 9.248], [4.51, 7.158, 10.798], [1.534, 4.273, 11.238], [10.194, 9.5, 15.587], [6.254, 9.058, 11.79], [0.89, 2.015, 12.621], [6.388, 6.367, 6.181], [9.348, 1.377, 10.251], [8.786, 3.986, 8.774], [4.925, 8.612, 6.259], [10.282, 4.38, 9.223], [4.45, 1.598, 8.75], [5.206, 7.167, 6.942], [10.304, 4.28, 13.31], [5.641, 7.363, 8.507], [8.546, 9.056, 5.341], [5.144, 7.905, 12.109], [4.771, 2.083, 7.237], [7.656, 3.997, 5.646], [1.368, 4.02, 9.588], [1.164, 9.407, 5.503], [3.706, 4.853, 7.837], [9.131, 0.048, 5.744], [4.788, 4.971, 9.079], [3.899, 6.18, 6.902], [7.879, 3.46, 10.012], [9.299, 10.493, 7.374], [8.099, 2.171, 10.961], [8.214, 9.508, 10.205], [5.913, 6.748, 12.962], [9.624, 7.906, 7.46], [9.593, 10.291, 10.514], [3.96, 8.729, 12.809], [8.736, 3.895, 13.441], [5.723, 9.954, 9.382], [0.422, 7.996, 5.095], [3.439, 10.341, 10.638], [6.761, 5.992, 10.585], [5.429, 6.331, 9.724], [3.931, 3.467, 7.005], [6.352, 2.299, 7.105], [4.395, 0.877, 6.194], [0.125, 0.099, 5.037], [2.744, 9.601, 5.244], [8.259, 3.574, 14.941], [3.446, 10.209, 12.29], [9.46, 7.758, 5.825], [10.016, 10.201, 12.054], [7.792, 2.586, 6.451], [8.871, 6.288, 5.605], [5.622, 4.137, 12.076], [8.428, 2.628, 12.464], [0.098, 0.289, 14.532], [8.246, 1.367, 5.462], [6.746, 10.037, 10.616], [8.867, 2.793, 7.663], [1.936, 10.117, 12.839], [2.251, 5.004, 8.536], [7.91, 5.144, 7.986], [1.192, 3.638, 12.73], [3.472, 9.816, 8.017], [0.124, 9.601, 9.469], [1.778, 2.756, 18.642], [3.174, 7.805, 18.079], [1.415, 9.611, 23.96], [5.685, 3.283, 18.834], [8.343, 3.955, 17.906], [4.636, 3.37, 16.06], [3.053, 6.128, 20.27], [6.657, 6.113, 23.962], [2.911, 9.335, 20.251], [1.666, 2.851, 16.59], [1.729, 7.86, 22.143], [9.472, 9.616, 23.91], [9.469, 6.12, 23.917], [10.464, 2.265, 19.243], [0.679, 4.642, 19.172], [5.51, 0.863, 23.531], [4.26, 4.37, 21.95], [8.102, 6.116, 22.44], [5.259, 6.272, 18.947], [4.368, 7.984, 19.8], [4.259, 0.863, 21.945], [6.985, 4.365, 22.147], [5.167, 6.73, 16.893], [6.984, 0.864, 22.146], [1.335, 5.606, 16.541], [4.215, 6.123, 23.908], [8.594, 6.086, 20.207], [6.179, 1.079, 16.498], [5.514, 4.364, 23.534], [6.528, 3.294, 17.074], [6.984, 7.865, 22.149], [4.366, 4.46, 19.777], [1.733, 0.863, 22.143], [9.512, 0.864, 21.956], [9.471, 2.614, 23.911], [6.658, 9.615, 23.963], [1.73, 4.367, 22.137], [2.847, 9.612, 22.427], [4.216, 9.616, 23.9], [9.119, 0.863, 19.82], [1.695, 9.434, 18.587], [0.267, 0.862, 23.538], [9.511, 4.367, 21.958], [5.509, 7.864, 23.535], [4.243, 0.966, 12.841], [0.268, 4.363, 23.538], [8.264, 8.168, 18.104], [0.265, 7.862, 23.541], [2.379, 0.822, 18.341], [1.414, 6.109, 23.961], [8.173, 9.576, 20.414], [1.414, 2.616, 23.954], [0.592, 7.546, 18.937], [3.055, 2.908, 20.231], [2.844, 4.325, 15.779], [2.85, 6.114, 22.429], [8.1, 9.615, 22.439], [4.217, 2.615, 23.899], [9.26, 4.196, 19.673], [6.658, 2.614, 23.958], [7.807, 0.829, 18.391], [3.17, 4.459, 18.107], [8.102, 2.614, 22.437], [9.301, 8.001, 19.775], [2.849, 2.616, 22.425], [3.753, 6.178, 15.645], [8.189, 2.644, 20.406], [9.512, 7.861, 21.957], [0.948, 9.514, 16.633], [1.845, 6.103, 18.421], [7.065, 9.674, 17.457], [4.259, 7.863, 21.947], [8.742, 9.98, 16.122], [0.009, 9.894, 19.484], [1.872, 7.429, 15.083], [8.312, 7.238, 14.165], [5.622, 9.26, 18.934], [5.143, 0.859, 14.7], [5.206, 3.596, 14.054], [6.418, 5.259, 16.51], [5.603, 0.981, 19.994], [2.296, 0.894, 15.607], [6.032, 8.352, 16.263], [8.393, 6.338, 16.888], [4.015, 2.812, 11.063], [10.095, 4.19, 16.352], [7.959, 5.226, 12.865], [4.307, 0.86, 17.495], [8.662, 1.604, 15.647], [0.694, 1.601, 7.836]]}, "structure_after_r2SCAN": {"cell_angstrom": [10.5, 10.5, 29.0], "elements": "O O O O Si Si O Si Si Si Si O O Si O O O O Si O O O Si O O O Si Si O Si Si Si Si O O O O Si O O O Si O Si O O O O Si O O O O O O Si Si O Si O O O O O Si O O O O Si O O Hf O O O O O O O O O O O O O O Hf O Hf O Hf O O Hf O O O O O Hf Hf O Hf O O O O O Hf O Hf Hf Hf O Hf O Hf O Hf O O O O O O Hf Hf Hf O Hf O O O Hf Hf Hf O O O O Hf Hf O O O Ag Ag O Ag Ag O Ag Ag O Ag Ag Ag O Ag Ag Ag", "tags": "111001101011111101001001001001000101011101111011100000110100111010100101112111121122211222112212121121212222222112221212121211122212112121121112111111111111111111", "positions_angstrom": [[1.881, 2.619, 9.535], [10.355, 8.426, 14.513], [2.29, 4.17, 13.712], [1.158, 9.436, 7.115], [10.282, 9.322, 7.921], [6.478, 5.46, 12.111], [6.87, 1.108, 11.054], [3.871, 9.848, 6.429], [0.653, 0.717, 12.937], [7.702, 5.45, 6.38], [4.225, 0.046, 9.25], [4.438, 7.153, 10.749], [1.38, 4.542, 11.224], [10.205, 9.782, 15.356], [6.167, 9.032, 11.787], [0.911, 2.223, 12.419], [6.388, 6.367, 6.181], [9.311, 1.376, 10.232], [8.786, 3.986, 8.774], [4.925, 8.612, 6.259], [10.286, 4.392, 9.153], [4.45, 1.598, 8.75], [5.206, 7.167, 6.942], [10.206, 4.308, 13.391], [5.641, 7.363, 8.507], [8.546, 9.056, 5.341], [5.044, 7.885, 12.087], [4.771, 2.083, 7.237], [7.656, 3.997, 5.646], [1.352, 4.119, 9.629], [1.164, 9.407, 5.503], [3.706, 4.853, 7.837], [9.131, 0.048, 5.744], [4.8, 4.974, 9.056], [3.899, 6.18, 6.902], [7.895, 3.474, 10.02], [9.299, 10.493, 7.374], [8.081, 2.184, 10.982], [8.214, 9.491, 10.327], [5.763, 6.712, 12.938], [9.624, 7.906, 7.46], [9.593, 10.299, 10.542], [3.849, 8.737, 12.748], [8.627, 3.898, 13.5], [5.729, 9.965, 9.4], [0.422, 7.996, 5.095], [3.378, 10.347, 10.601], [6.752, 6.054, 10.592], [5.417, 6.337, 9.727], [3.931, 3.467, 7.005], [6.352, 2.299, 7.105], [4.395, 0.877, 6.194], [0.125, 0.099, 5.037], [2.744, 9.601, 5.244], [8.136, 3.552, 14.988], [3.494, 10.272, 12.255], [9.46, 7.758, 5.825], [10.184, 10.296, 12.015], [7.792, 2.586, 6.451], [8.871, 6.288, 5.605], [5.586, 4.151, 11.915], [8.413, 2.632, 12.481], [0.09, 0.684, 14.442], [8.246, 1.367, 5.462], [6.725, 10.03, 10.667], [8.867, 2.793, 7.663], [2.055, 10.438, 12.948], [2.251, 5.004, 8.536], [7.91, 5.144, 7.986], [1.106, 3.832, 12.691], [3.472, 9.816, 8.017], [0.098, 9.611, 9.465], [1.882, 3.108, 18.463], [3.303, 8.128, 17.81], [1.537, 9.951, 23.728], [5.811, 3.625, 18.551], [8.454, 4.25, 17.709], [4.642, 3.596, 15.879], [3.186, 6.464, 20.024], [6.779, 6.453, 23.731], [3.042, 9.656, 20.002], [1.601, 3.178, 16.423], [1.851, 8.201, 21.912], [9.594, 9.956, 23.679], [9.591, 6.46, 23.686], [10.616, 2.634, 19.189], [0.777, 4.992, 18.968], [5.632, 1.203, 23.3], [4.382, 4.71, 21.718], [8.224, 6.456, 22.209], [5.371, 6.616, 18.68], [4.511, 8.344, 19.558], [4.381, 1.203, 21.713], [7.107, 4.705, 21.916], [5.154, 7.078, 16.616], [7.106, 1.204, 21.915], [1.423, 5.953, 16.367], [4.337, 6.463, 23.676], [8.699, 6.423, 20.008], [6.264, 1.383, 16.394], [5.635, 4.705, 23.303], [6.62, 3.604, 16.704], [7.105, 8.205, 21.918], [4.514, 4.784, 19.525], [1.854, 1.203, 21.911], [9.634, 1.205, 21.725], [9.593, 2.954, 23.68], [6.78, 9.955, 23.731], [1.852, 4.707, 21.906], [2.969, 9.952, 22.195], [4.338, 9.956, 23.668], [9.275, 1.177, 19.616], [1.783, 9.752, 18.369], [0.389, 1.203, 23.306], [9.633, 4.707, 21.726], [5.631, 8.204, 23.304], [4.489, 0.933, 12.668], [0.39, 4.704, 23.307], [8.366, 8.548, 17.936], [0.387, 8.202, 23.31], [2.426, 1.158, 18.128], [1.536, 6.45, 23.73], [8.266, 9.947, 20.178], [1.536, 2.957, 23.722], [0.692, 7.885, 18.694], [3.205, 3.24, 20.0], [2.866, 4.609, 15.636], [2.972, 6.454, 22.198], [8.222, 9.955, 22.207], [4.339, 2.955, 23.667], [9.383, 4.508, 19.5], [6.78, 2.954, 23.727], [8.296, 1.072, 17.937], [3.26, 4.774, 17.878], [8.224, 2.954, 22.206], [9.434, 8.366, 19.577], [2.971, 2.956, 22.193], [3.782, 6.442, 15.365], [8.268, 2.936, 20.158], [9.634, 8.202, 21.725], [0.839, 9.904, 16.526], [1.95, 6.445, 18.241], [7.189, 10.035, 17.143], [4.381, 8.203, 21.715], [8.664, 10.069, 15.703], [0.187, 10.2, 19.427], [1.94, 7.68, 14.702], [8.231, 7.596, 14.795], [5.737, 9.634, 18.673], [5.301, 0.95, 14.578], [5.073, 3.625, 13.848], [6.372, 5.556, 16.244], [5.716, 1.432, 19.767], [2.391, 1.18, 15.456], [6.129, 8.635, 15.977], [8.103, 6.523, 17.39], [3.903, 2.821, 11.043], [9.989, 5.003, 16.055], [7.867, 5.207, 12.894], [4.362, 1.202, 17.34], [9.72, 2.122, 16.416], [0.625, 1.604, 8.159]]}, "run_times": ["melt and quench of 2 cells with the learned potential PET-MAD, 64 runs (162 atoms): 2,714 to 6,648 s each on 4 vCPUs (AMD EPYC, Intel Xeon).", "r²SCAN relaxation, 126 runs (162 atoms): 126 to 1,139 s each on 16 vCPUs (AMD EPYC, Intel Xeon).", "HSE06 single point, 3 runs (162 atoms): 479 to 527 s each on 16 vCPUs (AMD EPYC)."]}